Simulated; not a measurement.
{"formula": "Cu2ZnSnSe4", "space_group": "I-42m", "property": "point defect", "of": {"defect": "V on Sn's site"}, "method": {"name": "HSE06 supercell at one k-point, with the atoms held where r²SCAN left them after a search in PBEsol, and corrected for its size", "program": "VASP 6.6.1, with our DFT code for the band gap and the permittivities, our DFT code for the step to the valence-band top, and pydefect 0.10.1 for the correction", "known_error": "Twelve levels of V to Ni in five semiconductors, none an oxide or halide, lay 0.2 eV too near the valence band on average and up to 0.75; those tests had no host whose gap r²SCAN closes. Any check of this hybrid's levels against measurement, here or in the notes, used r²SCAN's step from the supercell's highest filled level to the valence-band top. None was repeated with the hybrid's own step, which is used here. That step is calculated in our DFT code, and is taken to be the same in VASP."}, "notes": ["Charges from +1 to −1 were calculated, in a supercell of 48 atoms whose images lie 10.7 Å apart. There, at one mean-value k-point, away from Γ, VASP relaxed 13 defect structures with PBEsol, and then, with r²SCAN, the best at each charge that the defect held. A relaxation stops, often at its first step in the second functional, once it is predicted to gain under 4 meV more in the first or 8 meV in the second, and that gain is counted. One that runs out of steps may have up to 50 meV left. The size correction (after Kumagai and Oba) uses a static permittivity of 10.5 to 11.1 by axis, from our DFT code's perturbation theory with r²SCAN. That functional gives this crystal next to no gap, so the permittivity is a rough one, from a coarse k-mesh that avoids the points of high symmetry, and with the response to a field in HSE06.", "Where V has a partly filled d or f shell, its levels are less sure, since its structures and spins are r²SCAN's, and a hybrid too can misplace such a shell.", "Only the nearest neighbours are listed, so longer bonds may be left out.", "The values leave out spin–orbit coupling.", "The remaining notes are on the crystal's structure and ground state.", "r²SCAN puts Cu's and Ag's filled d levels too high, so such a compound's gap is typically 0.6 to 1.1 eV too narrow, and can close."], "caution": "Some of these results are doubtful; see the notes after them.", "structure": {"cell": {"a": 5.69, "c": 11.417}, "sites": [["Cu", "4d", 0, 0.5, 0.25], ["Zn", "2a", 0, 0, 0], ["Sn", "2b", 0, 0, 0.5], ["Se", "8i", 0.2411, 0.2411, 0.1342]], "relaxed_in": "r²SCAN", "starting_structure": "a calculated one from the Materials Project"}, "values": {"host_band_gap_eV": 0.61, "stable_charges": [0, -1], "transition_levels": [{"charges": "0/-1", "above_valence_band_eV": 0.12, "below_conduction_band_eV": 0.49}]}, "ground_state": {"method": "r²SCAN", "program": "our DFT code", "energy_above_hull_meV_per_atom": 9, "magnetic_order": "none"}, "notes_on_the_results": {"notes": ["VASP then ran HSE06 on four of the defect's structures and on the perfect cell, with the atoms held. Those are the states that were stable in r²SCAN or might become so, and the hybrid hasn't tested any other charge. The valence-band top is the perfect cell's highest level, moved by HSE06's own step from its k-point to the true top, and the gap of 0.6 eV is HSE06's by our DFT code. The step from the perfect cell's highest filled level to the valence-band top is 0.39 eV, by two HSE06 runs in our DFT code on r²SCAN's structures: the perfect supercell at its one k-point, and the crystal's own cell on a k-mesh. Having only one k-point shifts that level, usually downwards through the exact exchange, and counting the step from it cancels that error.", "As the Fermi level rises through the gap, the defect's charge goes from 0 to −1. (0/−1) lies 0.12 eV above the valence-band top and 0.49 eV below the conduction-band bottom. No positive state was found to be stable in the gap.", "Counting from the valence-band top, the study from r²SCAN's energies, in the same gap, has no level in the gap.", "At a charge of 0, with one unpaired electron and 67% of the atoms' spin on one V, it has 4 Se at 2.44 Å, where Sn had 4 Se at 2.59 Å. At a charge of −1, with two unpaired electrons and 91% of the atoms' spin on one V, it has 4 Se at 2.48 Å, where Sn had 4 Se at 2.59 Å.", "Another form of this crystal is 4 meV per atom lower, so this one may be unstable to a distortion that this supercell can't hold."]}, "run_times": {"this_property": ["Our DFT code, r²SCAN single point (8 atoms, 75 k-points): 9 s on 4 vCPUs (AMD EPYC).", "Our DFT code, HSE06 single point with band energies, 2 runs (8 atoms, 75 k-points): 49 s (bands at 2 k-points) and 58 s (bands at 3 k-points) on 16 vCPUs (AMD EPYC).", "Our DFT code, HSE06 single point (8 atoms, 75 k-points): 31 s on 16 vCPUs (AMD EPYC).", "Our DFT code, r²SCAN single point with band energies (8 atoms, 5×5×5 k-mesh, bands at 4 k-points): 9 s on 4 vCPUs (AMD EPYC).", "Our DFT code, r²SCAN DFPT permittivity and Born charges with their ground state, stopped by an error (8 atoms, 75 k-points): 20 s on 16 vCPUs (AMD EPYC).", "Our DFT code, HSE06 DFPT permittivity and Born charges with their ground state (8 atoms, 75 k-points): 19 min on 32 vCPUs (AMD EPYC).", "Our DFT code, r²SCAN DFPT Γ-point phonons with their ground state (8 atoms, 75 k-points): 11 min on 16 vCPUs (AMD EPYC).", "pydefect, finite-size charge corrections, 19 runs: 1 to 2 s each on 4 vCPUs, summing to 37 s.", "Our DFT code, HSE06 single point of the perfect supercell for the step to the valence-band top (48 atoms, 1 k-point): 78 s on 16 vCPUs (Intel Xeon).", "Our DFT code, HSE06 single point with band edges for the step to the valence-band top (8 atoms, 125 k-points): 83 s on 16 vCPUs (Intel Xeon).", "Its runs, timed or not, include those on the perfect crystal, and the semilocal search for the defect's structures."]}}